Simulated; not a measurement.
{"formula": "MgP2", "space_group": "Pna2_1", "property": "band gap", "method": {"name": "HSE06, without phonons or spin–orbit coupling, but for the values that name the coupling", "program": "dft", "known_error": "In our tests on 150 semiconductors to which it gave 1 to 4 eV, HSE06 missed the measured gap by 0.3 eV on average, and was up to about 1 eV too narrow in ionic ones."}, "notes": ["HSE06's band edges were sought on its k-mesh, at points where the ground state's bands lie at or near their edges, and where its own levels pointed to a narrower gap. So a place that symmetry doesn't fix is usually taken from those bands, and is only rough.", "Coordinates of k are in the reciprocal axes of the conventional cell."], "structure": {"cell": {"a": 9.845, "b": 5.373, "c": 5.243}, "sites": [["Mg", "4a", 0.1481, 0.1017, 0], ["P", "4a", 0.0047, 0.7274, 0.1435], ["P", "4a", 0.122, 0.4465, 0.3429]], "relaxed_in": "r²SCAN", "starting_structure": "a calculated one from the Alexandria database"}, "values": {"band_gap_eV": 2.05, "gap_type": "indirect", "valence_top_at": "near k = (0, 0, 0.17)", "conduction_bottom_at": "near k = (0.5, 0.08, 0.04)", "least_direct_gap_eV": 2.31, "least_direct_gap_at": "near k = (0.34, 0.06, 0.06)", "band_gap_with_spin_orbit_eV": 2.04}, "ground_state": {"method": "r²SCAN", "program": "dft", "energy_above_hull_meV_per_atom": 63, "band_gap_eV": 1.55, "magnetic_order": "none"}, "notes_on_the_results": {"notes": ["The gap with spin–orbit coupling is HSE06's, less the 0.01 eV that the coupling takes from the gap in r²SCAN on this structure."]}, "run_times": {"this_property": ["HSE06 single point with band energies (12 atoms, 54 k-points, bands at 8 k-points): 76 s on 16 vCPUs (Intel Xeon).", "r²SCAN+SOC single point with band energies (12 atoms, 36 k-points, with a search for the band edges over many further k-points): 51 s on 16 vCPUs (AMD EPYC).", "Together these used 34 vCPU-minutes.", "Of these, the runs added for a study of the band edges with spin–orbit coupling (methods run: r²SCAN+SOC) used 14 vCPU-minutes.", "A calculation may also rest on runs that weren't added for it."]}}